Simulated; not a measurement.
{"formula": "Er3Al5O12", "space_group": "Ia-3d", "property": "electric field gradients and quadrupole couplings", "method": {"name": "r²SCAN", "program": "our DFT code", "known_error": "In our tests on 74 crystals, 83 quadrupole couplings of various elements lay typically 10% from the measured ones, and within 25% four times in five, though small ones can be far off."}, "notes": ["The gradients are for atoms at rest. Vzz is the tensor's principal value of largest size. A coupling is the size of eQVzz/h, for the isotope's tabulated quadrupole moment Q (Stone, IAEA, INDC(NDS)-0833, 2021). A site's number counts its element's sites in the structure's order.", "Any hyperfine field from the 4f moments of Er is left out.", "The remaining notes are on the crystal's structure and ground state.", "Er is calculated as trivalent, with its 4f electrons held in the core, so their moment and levels are left out. Its PAW file is pslibrary's, regenerated with an added f projector that was set by agreement with VASP.", "The gap in r²SCAN is usually too narrow, but the 4f levels that are left out, above all Pr's and Tb's, can really lie inside a wide gap, and make the real one narrower still."], "caution": "Some of these results are doubtful; see the notes after them.", "structure": {"cell": {"a": 11.932}, "sites": [["Er", "24c", 0.125, 0, 0.25], ["Al", "16a", 0, 0, 0], ["Al", "24d", 0.375, 0, 0.25], ["O", "96h", 0.0301, 0.0517, 0.6493]], "relaxed_in": "r²SCAN", "starting_structure": "a measured one from the Crystallography Open Database"}, "values": {"sites": {"Er": {"Vzz_1e21_V_per_m2": null}, "Al1": {"Vzz_1e21_V_per_m2": -0.22, "asymmetry": 0.0, "Vzz_axis": "along ⟨111⟩", "isotope": "27Al", "quadrupole_coupling_size_MHz": 0.776, "highest_NQR_line_MHz": 0.233}, "Al2": {"Vzz_1e21_V_per_m2": -1.5, "asymmetry": 0.0, "Vzz_axis": "along ⟨100⟩", "isotope": "27Al", "quadrupole_coupling_size_MHz": 5.31, "highest_NQR_line_MHz": 1.59}, "O": {"Vzz_1e21_V_per_m2": 2.44, "asymmetry": 0.95, "isotope": "17O", "quadrupole_coupling_size_MHz": 1.51, "highest_NQR_line_MHz": 0.403}}}, "ground_state": {"method": "r²SCAN", "program": "our DFT code", "energy_above_hull_meV_per_atom": 0, "magnetic_order_without_4f_moments": "none"}, "notes_on_the_results": {"notes": ["In 10²¹ V/m², Vzz comes out as −14.4 (asymmetry 0.57) at Er. That isn't given as a value, since the 4f electrons are frozen as a round shell, which leaves out their own gradient.", "By Löwdin's projections, Al1's p orbital along the axis of Vzz holds 0.44 electrons, and the two across it 0.42 each on average; Al2's p orbital along the axis of Vzz holds 0.44 electrons, and the two across it 0.40 each on average. These counts move charge from anions to cations, so they compare only between sites with like neighbours, and to about 0.03 electron. In our tests an imbalance of under 0.2 electron followed the gradient poorly.", "Where the asymmetry is near 1, Vzz's sign and axis say little."]}, "run_times": {"this_property": ["Our DFT code, r²SCAN single point with electric field gradients (80 atoms, 4×4×4 k-mesh): 16 s on 16 vCPUs (Intel Xeon).", "Our DFT code, r²SCAN single point (80 atoms, 4×4×4 k-mesh): 35 s on 16 vCPUs (Intel Xeon).", "Together these used 14 vCPU-minutes."]}}